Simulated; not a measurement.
{"property": "core-level binding energies and their shifts (XPS)", "surface": "α-cristobalite SiO₂(101) with 4.9 single silanols per nm²", "species": "Ru(EtCp)(dmpd) ((2,4-dimethylpentadienyl)(ethylcyclopentadienyl)ruthenium), adsorbed whole. No atom of it is within bonding distance of the surface, and it has no ordinary hydrogen bond.", "structure_from": "r²SCAN+rVV10 in our DFT code relaxed it, after a search with a learned potential. It's the lowest structure found in which the adsorbate stays whole, and its reactions, which may lead lower, weren't searched for. In that functional it lies at -1.06 eV from the clean slab and the free adsorbate.", "series": ["Core levels after adsorption of compounds of Ru on α-cristobalite SiO₂(101) with 4.9 single silanols per nm², changing the ligands", "Core levels after adsorption of Ru(EtCp)(dmpd) on hydroxylated crystalline oxides, changing the oxide", "Core levels after adsorption of Ru(EtCp)(dmpd) on the metals, nitrides and oxides that meet in selective deposition, changing the surface"], "slab": "The slab was cut from the bulk crystal, with two sheets of tetrahedra. Its lowest layers are held at the bulk's places, and their cut bonds are capped with H. Its top was annealed with the learned potential PET-MAD-S 1.6, and r²SCAN+rVV10 then chose among several forms. Here its cell has 64 O, 32 Si, 36 H, Ru and 14 C in all, on 1.63 nm², which makes 0.61 of the added species per nm².", "definition": "A binding energy is the energy that takes one electron out of that atom's core shell, with the other electrons relaxed and the nuclei held, as in the main line of an X-ray photoelectron spectrum (XPS). It counts from the clean face's vacuum level, with the substrate's own lines held where they are on the clean face, as spectra are aligned in practice. A measured spectrum counts from the sample's Fermi level, and so lies several eV lower, so it's the distances between the lines here, the substrate's included, that compare with one. A shift is this line less the other, so that a positive one is a higher binding energy. Its initial-state part is the change in the depth of the shell's Kohn–Sham level without a hole, and its final-state part is the rest, which is negative where the hole is better screened. Satellites, multiplets and vibrations are left out.", "method": "Plane-wave PAW DFT in VASP 6.6.1, in r²SCAN, HSE06 and PBEsol, all on that one structure, with a cutoff of 450 eV, real-space projectors, Gaussian smearing of 0.05 eV, the Γ point, and the Coulomb kernel cut off across the vacuum. The PAW files are O, Si_GW, H, Ru and C. Each energy is the difference of two self-consistent total energies, with and without the hole (ΔSCF). The hole is spherical and has no spin, and the rest of the core is frozen. The runs have no spin. The electron leaves the slab. Our own classical correction turns the thin slab, with a hole in every cell, into a thick solid with one hole. It treats the hole as a charge in a layered dielectric (after Komsa and Pasquarello, Phys. Rev. Lett. 110, 095505, 2013), whose permittivity is the slab's own answer to a field in r²SCAN. With a hole the bands' fillings are held, with few or no empty bands, so VASP's warnings of too few bands and of their order are expected. The energy is minimised until a step gains under 3 meV, or for at most 16 steps (twice, if those still gain over 30), in PBEsol from the ground state's orbitals, and then in each other functional from the last one's. That aims at the state which grows out of the ground state, though where the hole pulls an empty level down, electrons can drift into it. Charges are Bader's, from critic2, and count the hole's own. They're only a rough guide to a shift, since a hole makes its atom's basin swell, and the border between two atoms of one element moves easily. So a species' gain of Bader electrons overstates what the hole draws from the slab, most of all where its atom is bonded to the surface. A bond here is a distance within about 0.4 Å of the sum of two covalent radii.", "scale": "The calculation gives only differences, so each functional is made to match one measured line of each element, which no shift depends on: Ru 3d5/2 at 280 eV from the Fermi level in ruthenium (as given by the X-Ray Data Booklet), with HSE06 made to match r²SCAN on RuCp2 gas instead; C 1s at 290.84 eV in CH4 gas (as given by Wang and Chong, 2025); O 1s at 539.9 eV in H2O gas (as given by Ozaki et al., 2016); Si 2p3/2 at 107.1 eV in SiH4 gas (our estimate from the 107.3 eV that Ozaki et al., 2016 give for Si 2p, which we take for the doublet's centre). ", "known_errors": "Our lab check was on OH, water and small molecules on oxides, half of them on TiO₂. r²SCAN missed 14 measured shifts between two lines of one element in one sample by 0.30 eV on average, or 11% of their mean size (HSE06 by 0.31 eV and PBEsol by 0.29 eV), and by 1.1 at most, and had the right sign in 14 of the 14 of 0.2 eV or more. It missed 4 distances between lines of unlike elements by 0.34 eV on average, or 0.16% (HSE06 by 0.26 eV and PBEsol by 0.53 eV), and by 0.5 at most. That met our own marks. It had no case like this one, with such a species on this sort of substrate, so these values' errors may be larger. A transition metal's own line in a compound is less sure: r²SCAN missed 6 measured shifts of Ti, Cr, Fe and Co between gases by 0.45 eV on average, or 18% (HSE06 by 0.30 eV). The scale of Ru is set in a metallic crystal, and carries over to other materials less well. On such scales r²SCAN's binding energies of gases were off from measurements by -0.1 to +0.1 eV for Sn, -1.2 to -0.3 eV for Ti, -1.1 to -0.3 eV for Cr, +0.3 to +0.4 eV for Fe and +0.2 to +0.9 eV for Co (at most 0.3%), and no other element was tested. A distance between such a line and another element's has that error too, and shifts between like compounds should be surer. On the molecules by which we chose the PAW files, r²SCAN's shifts differed on average from those of all-electron PySCF, whose whole core relaxes, by 0.34 eV for Ru (5%; 3 molecules; 0.07 eV in the final-state part alone), 0.05 eV for C (1%; 10 molecules; 0.03 eV in the final-state part alone), 0.03 eV for O (2%; 8 molecules; 0.05 eV in the final-state part alone) and 0.18 eV for Si (7%; 6 molecules; 0.11 eV in the final-state part alone). In tests on a few insulators and semiconductors, a line moved by 0.03 eV on average and 0.16 at most with the holes twice as far apart, at the same coverage (21 holes, in PBEsol); by 0.03 eV on average and 0.10 at most with a thicker slab (9 holes, in PBEsol); by 0.01 eV on average and 0.08 at most with a finer k-mesh (15 holes, in PBEsol); by 0.03 eV on average and 0.13 at most with a cutoff of 600 eV and exact projectors (9 holes, in r²SCAN). Between our thin slabs of one compound, the distance of the substrate's own lines from each other varies by up to about 0.4 eV (0.7 in SrTiO₃). No shift of a surface species from a free molecule was checked against measurements, and such a one also has the error of the face's vacuum level. The lines are for this coverage, and include the field of the species in the other cells. In three PBEsol tests outside metals, a quarter of the coverage moved a line by 0.14 to 0.37 eV, or 14 to 27% of the species' change to the vacuum level. A line also depends on its structure: bonds 0.02 Å shorter moved one molecule's Hf 4f by 0.22 eV.", "substrate": {"about": "Its own lines are of a hole on one atom near the clean slab's middle, which is only 4 Å under its outermost atoms, moved by their initial-state shifts to the mean of that element's atoms there.", "binding_energy_eV": {"Si 2p3/2": {"r²SCAN": 108.64, "HSE06": 108.69, "PBEsol": 108.4}, "O 1s": {"r²SCAN": 537.97, "HSE06": 537.95, "PBEsol": 537.94}}, "electronic_permittivity_in_the_slab's_middle_in_r²SCAN": 2.2, "change_of_the_vacuum_level_from_the_clean_face's_in_r²SCAN_eV": -0.73}, "lines": [{"line": "Ru 3d5/2", "atom": "Ru1", "which_is": "Ru in Ru(EtCp)(dmpd) (which has no bond to the surface), bonded to 10 C", "atoms_like_it_with_itself": 1, "bond_lengths_ang": {"C": "2.15 to 2.27"}, "height_over_the_clean_face's_outermost_heavy_atom_ang": 2.5, "binding_energy_eV": {"r²SCAN": 285.99, "HSE06": 286.0, "PBEsol": 285.87}, "shifts": [{"from": "free Ru(EtCp)(dmpd)'s Ru bonded to 10 C", "eV": {"r²SCAN": 0.38, "HSE06": 0.38, "PBEsol": 0.34}, "initial-state_part_in_r²SCAN_eV": 0.92, "final-state_part_in_r²SCAN_eV": -0.54}], "in_r²SCAN": {"bader_charge_without_and_with_the_hole_e": [0.61, 0.34], "species'_gain_of_bader_electrons_with_the_hole": 0.07, "correction_for_the_hole's_images_already_included_eV": 2.31}}, {"line": "C 1s", "atom": "C2", "which_is": "C in Ru(EtCp)(dmpd) (which has no bond to the surface), bonded to 2 H, C and Ru", "atoms_like_it_with_itself": 2, "bond_lengths_ang": {"H": [1.08, 1.09], "C": [1.43], "Ru": [2.17]}, "height_over_the_clean_face's_outermost_heavy_atom_ang": 1.1, "binding_energy_eV": {"r²SCAN": 289.14, "HSE06": 289.18, "PBEsol": 289.24}, "shifts": [{"from": "free Ru(EtCp)(dmpd)'s C bonded to 2 H, C and Ru", "eV": {"r²SCAN": 0.11, "HSE06": 0.11, "PBEsol": 0.06}, "initial-state_part_in_r²SCAN_eV": 0.77, "final-state_part_in_r²SCAN_eV": -0.66}], "in_r²SCAN": {"bader_charge_without_and_with_the_hole_e": [-0.09, -1.15], "species'_gain_of_bader_electrons_with_the_hole": 0.06, "range_of_the_like_atoms'_initial-state_shifts_from_this_one_eV": [0.0, 0.14], "correction_for_the_hole's_images_already_included_eV": 2.26}}, {"line": "C 1s", "atom": "C3", "which_is": "C in Ru(EtCp)(dmpd) (which has no bond to the surface), bonded to H, 2 C and Ru", "atoms_like_it_with_itself": 5, "bond_lengths_ang": {"H": [1.08], "C": [1.43, 1.44], "Ru": [2.19]}, "height_over_the_clean_face's_outermost_heavy_atom_ang": 3.0, "binding_energy_eV": {"r²SCAN": 290.21, "HSE06": 290.3, "PBEsol": 290.3}, "shifts": [{"from": "free Ru(EtCp)(dmpd)'s C bonded to H, 2 C and Ru (the mean of 5 such atoms, at 289.87 eV in r²SCAN, which lie from 289.78 to 289.97)", "eV": {"r²SCAN": 0.34, "HSE06": 0.34, "PBEsol": 0.3}, "initial-state_part_in_r²SCAN_eV": 0.85, "final-state_part_in_r²SCAN_eV": -0.51}], "in_r²SCAN": {"bader_charge_without_and_with_the_hole_e": [-0.14, -1.22], "species'_gain_of_bader_electrons_with_the_hole": 0.05, "range_of_the_like_atoms'_initial-state_shifts_from_this_one_eV": [-0.06, 0.08], "correction_for_the_hole's_images_already_included_eV": 2.32}}, {"line": "C 1s", "atom": "C4", "which_is": "C in Ru(EtCp)(dmpd) (which has no bond to the surface), bonded to 3 C and Ru", "atoms_like_it_with_itself": 3, "bond_lengths_ang": {"C": [1.43, 1.43, 1.5], "Ru": [2.17]}, "height_over_the_clean_face's_outermost_heavy_atom_ang": 2.4, "binding_energy_eV": {"r²SCAN": 290.42, "HSE06": 290.53, "PBEsol": 290.52}, "shifts": [{"from": "free Ru(EtCp)(dmpd)'s C bonded to 3 C and Ru (the mean of 3 such atoms, at 290.18 eV in r²SCAN, which lie from 290.13 to 290.21)", "eV": {"r²SCAN": 0.24, "HSE06": 0.25, "PBEsol": 0.19}, "initial-state_part_in_r²SCAN_eV": 0.81, "final-state_part_in_r²SCAN_eV": -0.57}], "in_r²SCAN": {"bader_charge_without_and_with_the_hole_e": [-0.15, -1.19], "species'_gain_of_bader_electrons_with_the_hole": 0.06, "range_of_the_like_atoms'_initial-state_shifts_from_this_one_eV": [-0.12, 0.07], "correction_for_the_hole's_images_already_included_eV": 2.31}}, {"line": "C 1s", "atom": "C5", "which_is": "C in Ru(EtCp)(dmpd) (which has no bond to the surface), bonded to 3 H and C", "atoms_like_it_with_itself": 3, "bond_lengths_ang": {"H": [1.09, 1.09, 1.09], "C": [1.5]}, "height_over_the_clean_face's_outermost_heavy_atom_ang": 2.5, "binding_energy_eV": {"r²SCAN": 290.2, "HSE06": 290.24, "PBEsol": 290.18}, "shifts": [{"from": "free Ru(EtCp)(dmpd)'s C bonded to 3 H and C (the mean of 3 such atoms, at 290.25 eV in r²SCAN)", "eV": {"r²SCAN": -0.05, "HSE06": -0.04, "PBEsol": -0.09}, "initial-state_part_in_r²SCAN_eV": 0.61, "final-state_part_in_r²SCAN_eV": -0.66}], "in_r²SCAN": {"bader_charge_without_and_with_the_hole_e": [0.04, -1.1], "species'_gain_of_bader_electrons_with_the_hole": 0.05, "range_of_the_like_atoms'_initial-state_shifts_from_this_one_eV": [-0.13, 0.26], "correction_for_the_hole's_images_already_included_eV": 2.3}}, {"line": "C 1s", "atom": "C6", "which_is": "C in Ru(EtCp)(dmpd) (which has no bond to the surface), bonded to 2 H and 2 C", "atoms_like_it_with_itself": 1, "bond_lengths_ang": {"H": [1.09, 1.09], "C": [1.49, 1.53]}, "height_over_the_clean_face's_outermost_heavy_atom_ang": 3.0, "binding_energy_eV": {"r²SCAN": 290.55, "HSE06": 290.57, "PBEsol": 290.55}, "shifts": [{"from": "free Ru(EtCp)(dmpd)'s C bonded to 2 H and 2 C", "eV": {"r²SCAN": 0.04, "HSE06": 0.05, "PBEsol": 0.0}, "initial-state_part_in_r²SCAN_eV": 0.55, "final-state_part_in_r²SCAN_eV": -0.51}], "in_r²SCAN": {"bader_charge_without_and_with_the_hole_e": [0.17, -1.1], "species'_gain_of_bader_electrons_with_the_hole": 0.05, "correction_for_the_hole's_images_already_included_eV": 2.34}}], "agreement_of_the_functionals": {"shifts_whose_sign_they_agree_on": 3, "shifts_whose_sign_they_disagree_on": 0, "other_shifts_within_0.1_eV_of_zero_in_one_or_more": 3, "their_mean_span": "0.05 eV, or 24% of the shifts' mean size"}, "structure": {"about": "In Å, with z along the outward normal. The atoms with lines are numbered, and the rest of the species and the slab's nearest atoms follow.", "cell_ang": [[12.857, 0.0, 0.0], [-2.052, 12.692, 0.0], [0.0, 0.0, 24.0]], "atoms": ["Ru1 0.00 0.00 0.00", "C2 0.30 -1.64 -1.39", "C3 -0.28 2.09 0.57", "C4 -0.11 -2.16 -0.12", "C5 -1.36 -2.99 0.00", "C6 -3.36 -0.09 0.57", "C -1.27 1.33 1.26", "C -2.13 0.72 0.31", "C -4.63 0.76 0.45", "C -1.66 1.09 -0.98", "C -0.52 1.95 -0.84", "H -1.36 1.24 2.34", "H -3.42 -0.91 -0.14", "H -3.30 -0.53 1.57", "H -4.72 1.18 -0.56", "H -4.62 1.60 1.15", "H -5.52 0.16 0.64", "H -2.09 0.75 -1.91", "H 0.03 2.43 -1.63", "H 0.50 2.69 1.02", "C 2.16 -0.19 0.06", "C 1.59 -0.81 1.21", "C 1.92 -0.32 2.59", "C 0.58 -1.81 1.08", "H 2.75 0.70 0.26", "H 2.57 -0.79 -0.74", "H 2.17 0.74 2.58", "H 2.80 -0.86 2.97", "H 1.10 -0.48 3.30", "H 0.13 -2.16 2.00", "H -1.83 -2.89 0.98", "H -1.12 -4.04 -0.18", "H -2.08 -2.69 -0.77", "H 1.32 -1.75 -1.72", "H -0.43 -1.78 -2.19", "H -1.88 3.43 -2.04", "H 1.34 0.52 -2.04", "H 2.02 3.27 -2.32", "O -2.40 -0.55 -3.81", "O 1.59 4.13 -2.41", "H -3.84 -3.21 -2.43", "O -3.96 -2.25 -2.45", "O 1.81 0.84 -2.84", "O -1.29 1.83 -4.26", "O -0.31 -5.39 -2.44", "H 4.58 0.55 -2.16", "O 1.32 -3.69 -3.79", "O -2.02 3.97 -2.82", "O 2.44 -1.32 -4.30", "O 0.09 -0.33 -4.61", "Si -1.38 0.29 -4.75", "O -1.27 -3.81 -4.24", "Si 1.62 0.08 -4.26", "H -2.60 -5.57 -2.49", "O 5.35 1.10 -2.33", "H 0.05 -6.28 -2.31", "Si 2.34 -2.87 -4.74", "Si 0.05 -4.68 -3.87", "Si -2.12 3.22 -4.26"]}, "run_times": ["the ground state of a slab in VASP, in PBEsol and then r²SCAN and then HSE06, with its answer to a field (147 atoms): 2,351 s on 16 vCPUs (AMD EPYC).", "a core hole of a slab in VASP, in PBEsol and then r²SCAN and then HSE06, 6 runs (147 atoms): 777 to 1,208 s each on 16 vCPUs (AMD EPYC, Intel Xeon)."]}